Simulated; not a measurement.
{"formula": "Tl3Al2F9", "space_group": "R-3c", "property": "Bader charges", "method": {"name": "r²SCAN, with Bader's analysis of the density", "program": "our DFT code", "known_error": "In our tests on over 100 crystals, our DFT code's and VASP's mean charges of an element differed by 0.01 e in the median, and by about 0.3 e at most, in perchlorates, where our DFT code's match a calculation with all the electrons."}, "notes": ["A Bader charge is not an oxidation state: in a salt it's usually smaller, and in an alloy it also counts how the atoms share the space.", "Our own script averages the atoms' charges, and gives any maximum of the density on a bond between two like atoms of a non-metal or metalloid to those atoms.", "The values leave out spin–orbit coupling.", "The remaining notes are on the crystal's structure and ground state.", "Without spin–orbit coupling, the gap in r²SCAN of a halide of Tl or Pb is typically about 10% too narrow.", "With spin–orbit coupling a gap in r²SCAN is usually too narrow, so it needn't be nearer the real one than the gap without."], "structure": {"cell": {"a": 10.302, "c": 14.103}, "sites": [["Tl", "18e", 0.3466, 0, 0.25], ["Al", "12c", 0, 0, 0.1545], ["F", "18e", 0.8677, 0, 0.25], ["F", "36f", 0.002, 0.1507, 0.403]], "relaxed_in": "r²SCAN", "starting_structure": "a calculated one from the Alexandria database"}, "values": {"mean_charges_e": {"Tl": 0.91, "Al": 2.63, "F": -0.89}, "mean_basin_volumes_Å3": {"Tl": 27.5, "Al": 3.1, "F": 14.2}}, "ground_state": {"method": "r²SCAN", "program": "our DFT code", "energy_above_hull_meV_per_atom": 29, "magnetic_order": "none"}, "run_times": {"this_property": ["Our DFT code, r²SCAN single point with Bader charges (28 atoms, 108 k-points): 12 s on 16 vCPUs (Intel Xeon)."]}}